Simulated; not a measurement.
{"material": "A free film of tetragonal (P4₂/nmc) ZrO2 with (101) faces, 6 layers of cations thick, in a 1×2 cell, at its crystal's own lattice, bare, doped with 1 × (2 Al for Zr and 1 O vacancy) in the cell", "series": ["A free film of tetragonal (P4₂/nmc) ZrO2 with (101) faces, 6 layers of cations thick, at its crystal's own lattice, bare, doped with 1 × (2 Al for Zr and 1 O vacancy) in the cell. What changes is the cell, in which a larger one dilutes the dopants.", "A free film of tetragonal (P4₂/nmc) ZrO2 with (101) faces, 6 layers of cations thick, in a 1×2 cell, at its crystal's own lattice, bare, doped with 1 × (a dopant's neutral group) in the cell. What changes is the dopant.", "A free film of a compound in the phase tetragonal (P4₂/nmc) with (101) faces, 6 layers of cations thick, in a 1×2 cell, at its crystal's own lattice, bare, doped with 1 × (2 Al for the host's cation and 1 O vacancy) in the cell. What changes is the compound.", "A free film of ZrO2, 6 layers of cations thick, with 8 in each, at its crystal's own lattice, doped with 1 × (2 Al for Zr and 1 O vacancy) in the cell. What changes is the phase and its face."], "method": "Plane-wave PAW DFT in VASP 6.6.1, with static nuclei and a 600 eV cutoff, on a neutral periodic film of Zr46Al2O95 with 14 Å of vacuum and a dipole correction. It was cut from the crystal's r²SCAN+rVV10 structure (indexed on a cell of 3.595, 3.595 and 5.204 Å at 90.0°, 90.0° and 90.0°), with a face of 7.189 × 14.550 Å at 60.4°. Energies are on a 1×1 k-mesh that is shifted off Γ. Levels are on a 2×1 one with Γ, which can miss a band's edge, and so are HSE06's energies, as differences from r²SCAN+rVV10's. One-shot HSE06 is HSE06's energy and levels on r²SCAN+rVV10's orbitals, without self-consistency. There is no vibrational energy, substrate or electrode. The cell has 48 cation sites, 8 in each layer, so the dopants aren't dilute. At each depth the learned potential PET-MAD, with an electrostatic term of ours, searched their sites and surroundings, from the undoped film's r²SCAN+rVV10 structure. The dopants stay in the named layers of cations, or for an anion beside them, and anything that only balances their charge may lie about a layer further. The middle is only 2 layers under a face's, so it isn't the bulk. It is both central layers, which dopants may share, so the sign of the vacuum's step there can depend on which the search took. r²SCAN+rVV10 relaxed the lowest few, with every atom free and steps from PET-MAD, and the other functionals' values are single points on the lowest that keeps the phase, or failing that the lowest. For the solution energy the undoped film takes up 2 cations of corundum and gives off 2 cations of monoclinic ZrO2. By our own mark, a doped film keeps its phase if the bonds of the half of its cations that lie furthest from the dopants are, as vectors, within 0.16 Å of the undoped film's on average.", "known_errors": ["r²SCAN+rVV10's segregation energies, against 4 estimated from annealed surfaces (Y in ZrO2 and Al2O3, Ca in MgO and Mg in Al2O3): 143% off on average (our mark is 50%), and 3 are too large in size; 4 of 4 have the right sign. This missed our marks. Their trends across dopants, and the solution energies, are unchecked.", "The crystals' ionisation energies in HSE06, one-shot or self-consistent, against 9 from photoemission on oxides and GaN: 7% off on average (our mark is 10%), and 3 are too large in size; the changes between them are 71% off (mark 50%), and 24 of 27 go the right way. This missed our marks.", "A search with twice the effort, from another seed, found a lower form, by over 0.05 eV a cell, in 3 of 35 of the dopants' depths that keep their phase. The largest gain was 1.05 eV a cell, or 70% of their mean solution energy.", "In PBEsol, Quantum ESPRESSO's energies for each area differ from VASP's by 1.1% on average, in 82 of our bare films.", "On average over the 319 of our bare ZrO2 films that had both, one-shot HSE06 differs from self-consistent HSE06 by 0.2% in the energy for each area, +0.05 eV (+0.6%) in the ionisation energy and +0.12 eV (+2.4%) in the gap.", "A dopant's own empty level may be further off. One-shot gaps are wider than self-consistent ones by 10% in TiO2, 32% in CeO2, and within 5% of them in our other compounds that had both.", "A doped film often has several nearly tied forms, and which is lowest can change the vacuum's step by 1 eV, or as much as its whole size."], "doubts": ["Some of these results are doubtful; see the notes after them."], "thickness_at_the_crystal's_density_nm": 1.77, "segregation_energy_eV_per_Al": {"about": "The film's energy with the dopants there, over that with them in its middle.", "in the top layer": {"r²SCAN+rVV10": -0.431, "r²SCAN": -0.445, "PBEsol": -0.299, "LDA": -0.231, "one-shot HSE06": -0.452, "methods_agree_on_the_sign": "yes"}, "in the second layer": {"r²SCAN+rVV10": -0.517, "r²SCAN": -0.512, "PBEsol": -0.459, "LDA": -0.479, "one-shot HSE06": -0.518, "methods_agree_on_the_sign": "yes"}}, "about_the_edges": "Against the vacuum beside each face. The film's own edges are its last filled and first empty levels, wherever in the film they lie.", "the_undoped_film's_own_edges_eV": {"r²SCAN+rVV10": {"top": {"ionisation_energy": 7.34, "electron_affinity": 2.87}, "bottom": {"ionisation_energy": 7.34, "electron_affinity": 2.87}, "gap": 4.47}, "one-shot HSE06": {"top": {"ionisation_energy": 8.07, "electron_affinity": 2.39}, "bottom": {"ionisation_energy": 8.07, "electron_affinity": 2.38}, "gap": 5.68}}, "about_the_sites": "Coordinations are Hoppe's effective ones, with their weighted bond lengths, and charges are Bader's. A vacancy's place is the undoped film's O site that is left over when the others are paired with the doped film's anions. Those often move so that two or more sites share the vacancy, and another of them, a few Å away, could then as well have been given.", "with_the_dopants": {"in the top layer": {"search": "PET-MAD relaxed 870 starts, of which 1 left the phase, and r²SCAN+rVV10 relaxed 3. Of PET-MAD's starts, 5 came from the forms that like dopants or hosts take. The others ended +0.03 and +0.03 eV from this one.", "r²SCAN+rVV10_change_in_the_bonds_far_from_them_A": 0.01, "that_change_in_each_layer_from_the_top_A": [0.51, 0.17, 0.06, 0.02, 0.01, 0.01], "solution_energy_eV_per_Al": {"r²SCAN+rVV10": 0.629, "r²SCAN": 0.519, "PBEsol": 0.592, "LDA": 0.82, "one-shot HSE06": 0.441, "methods_agree_on_the_sign": "yes"}, "change_from_the_undoped_film_in_the_top's_vacuum_over_the_bottom's_eV": {"r²SCAN+rVV10": 0.07, "r²SCAN": 0.07, "PBEsol": 0.06, "LDA": 0.06}, "the_film's_own_edges_eV": {"r²SCAN+rVV10": {"top": {"ionisation_energy": 7.27, "electron_affinity": 2.92}, "bottom": {"ionisation_energy": 7.2, "electron_affinity": 2.84}, "gap": 4.35}, "one-shot HSE06": {"top": {"ionisation_energy": 8.03, "electron_affinity": 2.43}, "bottom": {"ionisation_energy": 7.96, "electron_affinity": 2.36}, "gap": 5.6}}, "r²SCAN+rVV10_sites": [{"what": "Al", "depth_under_the_top_layer_A": 0.46, "coordination": 4.0, "bond_A": 1.783, "bader_charge_e": 2.48}, {"what": "Al", "depth_under_the_top_layer_A": 0.12, "distances_to_those_before_A": [4.43], "coordination": 4.0, "bond_A": 1.798, "bader_charge_e": 2.47}, {"what": "O vacancy", "depth_under_the_top_layer_A": -0.93, "distances_to_those_before_A": [2.41, 3.0]}]}, "in the second layer": {"search": "PET-MAD relaxed 904 starts, of which 0 left the phase, and r²SCAN+rVV10 relaxed 5. Of PET-MAD's starts, 6 came from the forms that like dopants or hosts take. The others ended +0.03, +0.20, +0.28 and +0.29 eV from this one.", "r²SCAN+rVV10_change_in_the_bonds_far_from_them_A": 0.03, "that_change_in_each_layer_from_the_top_A": [0.44, 0.3, 0.14, 0.04, 0.03, 0.03], "solution_energy_eV_per_Al": {"r²SCAN+rVV10": 0.543, "r²SCAN": 0.453, "PBEsol": 0.433, "LDA": 0.572, "one-shot HSE06": 0.375, "methods_agree_on_the_sign": "yes"}, "change_from_the_undoped_film_in_the_top's_vacuum_over_the_bottom's_eV": {"r²SCAN+rVV10": -0.53, "r²SCAN": -0.53, "PBEsol": -0.49, "LDA": -0.49}, "the_film's_own_edges_eV": {"r²SCAN+rVV10": {"top": {"ionisation_energy": 6.79, "electron_affinity": 2.32}, "bottom": {"ionisation_energy": 7.31, "electron_affinity": 2.85}, "gap": 4.46}, "one-shot HSE06": {"top": {"ionisation_energy": 7.53, "electron_affinity": 1.85}, "bottom": {"ionisation_energy": 8.05, "electron_affinity": 2.38}, "gap": 5.67}}, "r²SCAN+rVV10_sites": [{"what": "Al", "depth_under_the_top_layer_A": 2.84, "coordination": 4.0, "bond_A": 1.818, "bader_charge_e": 2.5}, {"what": "Al", "depth_under_the_top_layer_A": 2.83, "distances_to_those_before_A": [6.11], "coordination": 4.0, "bond_A": 1.818, "bader_charge_e": 2.5}, {"what": "O vacancy", "depth_under_the_top_layer_A": -1.02, "distances_to_those_before_A": [5.67, 4.54]}]}, "in the middle": {"search": "PET-MAD relaxed 1146 starts, of which 181 left the phase, and r²SCAN+rVV10 relaxed 5. Of PET-MAD's starts, 5 came from the forms that like dopants or hosts take. The others ended +0.00, +0.00, +0.02 and +0.13 eV from this one.", "r²SCAN+rVV10_change_in_the_bonds_far_from_them_A": 0.12, "that_change_in_each_layer_from_the_top_A": [0.09, 0.1, 0.18, 0.31, 0.24, 0.18], "solution_energy_eV_per_Al": {"r²SCAN+rVV10": 1.06, "r²SCAN": 0.964, "PBEsol": 0.891, "LDA": 1.051, "one-shot HSE06": 0.893, "methods_agree_on_the_sign": "yes"}, "change_from_the_undoped_film_in_the_top's_vacuum_over_the_bottom's_eV": {"r²SCAN+rVV10": 0.26, "r²SCAN": 0.26, "PBEsol": 0.24, "LDA": 0.24}, "the_film's_own_edges_eV": {"r²SCAN+rVV10": {"top": {"ionisation_energy": 7.33, "electron_affinity": 3.11}, "bottom": {"ionisation_energy": 7.07, "electron_affinity": 2.84}, "gap": 4.22}, "one-shot HSE06": {"top": {"ionisation_energy": 8.07, "electron_affinity": 2.63}, "bottom": {"ionisation_energy": 7.81, "electron_affinity": 2.36}, "gap": 5.44}}, "r²SCAN+rVV10_sites": [{"what": "Al", "depth_under_the_top_layer_A": 8.85, "coordination": 4.0, "bond_A": 1.827, "bader_charge_e": 2.5}, {"what": "Al", "depth_under_the_top_layer_A": 5.85, "distances_to_those_before_A": [5.14], "coordination": 4.0, "bond_A": 1.812, "bader_charge_e": 2.5}, {"what": "O vacancy", "depth_under_the_top_layer_A": 9.64, "distances_to_those_before_A": [4.06, 5.5]}]}}, "r²SCAN+rVV10_structure_with_the_dopants_in_the_second_layer": {"cell_A": [[7.189, 0.0, 0.0], [7.189, 12.649, 0.0], [0.0, 0.0, 30.7]], "fractional_positions": {"O": "0.0181 0.6715 0.7718; 0.5901 0.6504 0.7629; 0.1180 0.3811 0.7596; 0.1110 0.1419 0.7586; 0.6472 0.3816 0.7578; 0.6019 0.8837 0.7546; 0.1144 0.8802 0.7545; 0.7026 0.0421 0.7538; 0.2701 0.4948 0.7318; 0.7477 0.2082 0.7122; 0.3311 0.2117 0.7116; 0.7757 0.4930 0.7103; 0.2631 0.7029 0.7092; 0.2646 0.9794 0.7089; 0.7890 0.7106 0.7065; 0.9445 0.3089 0.6756; 0.4275 0.8066 0.6716; 0.8925 0.8407 0.6710; 0.4178 0.3521 0.6676; 0.9220 0.0274 0.6656; 0.5038 0.0324 0.6647; 0.0099 0.5349 0.6629; 0.4513 0.5335 0.6616; 0.1076 0.1337 0.6328; 0.6203 0.6380 0.6259; 0.5703 0.1763 0.6209; 0.0874 0.6677 0.6196; 0.1066 0.3612 0.6140; 0.6918 0.3612 0.6130; 0.5928 0.8650 0.6128; 0.1581 0.8645 0.6128; 0.7586 0.9816 0.5840; 0.2819 0.4790 0.5835; 0.2601 0.9851 0.5723; 0.7739 0.4833 0.5720; 0.2937 0.1917 0.5685; 0.8111 0.1940 0.5678; 0.3155 0.6958 0.5658; 0.8024 0.6979 0.5651; 0.4372 0.3097 0.5311; 0.9393 0.8147 0.5289; 0.9383 0.3101 0.5264; 0.4401 0.8133 0.5258; 0.9962 0.5255 0.5188; 0.4581 0.5259 0.5186; 0.9545 0.0277 0.5183; 0.4887 0.0279 0.5181; 0.6062 0.1454 0.4802; 0.6118 0.6388 0.4800; 0.1045 0.6451 0.4799; 0.1123 0.1391 0.4791; 0.6395 0.3572 0.4708; 0.1415 0.3580 0.4706; 0.6451 0.8588 0.4699; 0.1434 0.8594 0.4697; 0.7752 0.4711 0.4326; 0.2829 0.9724 0.4318; 0.2740 0.4735 0.4317; 0.7800 0.9741 0.4312; 0.3102 0.6895 0.4223; 0.8026 0.6892 0.4221; 0.3129 0.1901 0.4218; 0.8190 0.1899 0.4218; 0.9428 0.8028 0.3838; 0.4534 0.3030 0.3836; 0.4390 0.8039 0.3830; 0.9539 0.3042 0.3829; 0.9761 0.5195 0.3748; 0.4735 0.5218 0.3746; 0.9849 0.0203 0.3743; 0.4845 0.0223 0.3742; 0.6040 0.6342 0.3352; 0.1289 0.1344 0.3350; 0.1016 0.6344 0.3350; 0.6303 0.1353 0.3344; 0.6384 0.8536 0.3262; 0.6565 0.3542 0.3260; 0.1317 0.8524 0.3251; 0.1645 0.3523 0.3249; 0.2715 0.9652 0.2891; 0.7997 0.4661 0.2888; 0.3006 0.4677 0.2879; 0.7646 0.9679 0.2876; 0.3048 0.6794 0.2805; 0.7995 0.6834 0.2804; 0.8349 0.1845 0.2803; 0.3376 0.1788 0.2798; 0.9404 0.7940 0.2384; 0.4375 0.7940 0.2384; 0.4738 0.2940 0.2383; 0.9742 0.2954 0.2380; 0.9581 0.0185 0.2304; 0.0108 0.5178 0.2298; 0.5229 0.5150 0.2286; 0.4475 0.0130 0.2282", "Zr": "0.9648 0.3022 0.7398; 0.9341 0.8012 0.7387; 0.4370 0.8032 0.7366; 0.9457 0.5673 0.7357; 0.4774 0.5542 0.7324; 0.9525 0.0519 0.7314; 0.4325 0.0526 0.7314; 0.4277 0.3315 0.7311; 0.7726 0.2231 0.6433; 0.2744 0.2155 0.6428; 0.2934 0.7158 0.6415; 0.7999 0.4645 0.6411; 0.7845 0.7209 0.6405; 0.2789 0.9591 0.6401; 0.6191 0.1272 0.5501; 0.1308 0.6248 0.5488; 0.6196 0.3789 0.5479; 0.1164 0.3782 0.5476; 0.6219 0.8812 0.5467; 0.6259 0.6303 0.5464; 0.1262 0.8800 0.5463; 0.1138 0.1305 0.5448; 0.9627 0.7909 0.4515; 0.4576 0.2902 0.4513; 0.4535 0.5414 0.4510; 0.9583 0.5407 0.4510; 0.4634 0.7903 0.4510; 0.9562 0.2916 0.4508; 0.4649 0.0421 0.4506; 0.9611 0.0413 0.4504; 0.3034 0.9537 0.3560; 0.7906 0.4539 0.3555; 0.2940 0.4521 0.3549; 0.8034 0.9518 0.3547; 0.7816 0.7050 0.3544; 0.2828 0.7043 0.3543; 0.8097 0.2055 0.3542; 0.3098 0.2044 0.3539; 0.6616 0.1181 0.2620; 0.1055 0.6170 0.2618; 0.6104 0.6146 0.2613; 0.1621 0.1127 0.2611; 0.6105 0.8706 0.2582; 0.6502 0.3711 0.2581; 0.1114 0.8710 0.2579; 0.1480 0.3710 0.2576", "Al": "0.7767 0.9652 0.6426; 0.2791 0.4824 0.6422"}}, "notes_on_the_results": {"doubts": ["PET-MAD hasn't shown that the film with the dopants in the second layer returns to its phase with the host's own atoms put back, so its values may include a lasting rearrangement of the host.", "With the dopants in the second layer, the O vacancy has ended at or partly at the top face, so the values there include its own segregation."]}, "run_times": ["a crystal's r²SCAN+rVV10 relaxation in VASP, with steps from PET-MAD, 2 runs (12 atoms): 274 to 305 s each on 16 vCPUs (AMD EPYC).", "a search of the faces with the learned potential PET-MAD, 4 runs (72 to 144 atoms): 197 to 1,088 s each on 16 vCPUs (Intel Xeon).", "a film's r²SCAN+rVV10 relaxation in VASP, with steps from PET-MAD (72 atoms): 2,153 s on 16 vCPUs (AMD EPYC).", "a film's r²SCAN+rVV10 relaxation in VASP, with steps from PET-MAD, 19 runs (143 to 144 atoms): 1,051 to 5,060 s each on 32 vCPUs (AMD EPYC, Intel Xeon).", "a search of the dopants' sites with the learned potential PET-MAD, 12 runs (143 atoms): 773 to 2,075 s each on 32 vCPUs (AMD EPYC, Intel Xeon).", "a search of the dopants' sites with the learned potential PET-MAD, 6 runs (143 atoms): 105 to 466 s each on 8 vCPUs (AMD EPYC, Intel Xeon).", "a film's single points in VASP, in r²SCAN+rVV10, r²SCAN, PBEsol and the LDA, with Bader's charges by critic2, 4 runs (143 to 144 atoms): 3,309 to 7,055 s each on 32 vCPUs (AMD EPYC, Intel Xeon).", "a film's one-shot HSE06 single point in VASP, after one in r²SCAN+rVV10, 4 runs (143 to 144 atoms): 2,724 to 6,373 s each on 32 vCPUs (AMD EPYC, Intel Xeon).", "a crystal's single points in VASP, in r²SCAN+rVV10, r²SCAN, PBEsol and the LDA, with Bader's charges by critic2, 2 runs (10 to 24 atoms): 283 to 411 s each on 8 vCPUs (AMD EPYC).", "a crystal's one-shot HSE06 single point in VASP, after one in r²SCAN+rVV10 (24 atoms): 273 s on 16 vCPUs (AMD EPYC).", "a crystal's r²SCAN+rVV10 relaxation in VASP, with steps from PET-MAD (10 atoms): 385 s on 8 vCPUs (AMD EPYC).", "a crystal's one-shot HSE06 single point in VASP, after one in r²SCAN+rVV10, 2 runs (10 to 12 atoms): 153 to 197 s each on 8 vCPUs (AMD EPYC).", "a crystal's single points in VASP, in r²SCAN+rVV10, r²SCAN, PBEsol and the LDA, with Bader's charges by critic2 (12 atoms): 179 s on 16 vCPUs (AMD EPYC)."]}